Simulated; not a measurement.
{"formula": "Hf2ZrNi2Pd2As4", "space_group": "Pm", "property": "plasma frequency and Fermi velocity", "method": {"name": "r²SCAN", "program": "The DFT code and BoltzTraP2 26.3.1", "known_error": "In our tests on 28 metals, its plasma frequencies missed the measured ones by 13% in the median and were mostly too high, most of all in the magnets Fe and FeSn, at 1.7 and 2.6 times the measured."}, "notes": ["BoltzTraP2 interpolated the bands from 774 irreducible k-points. The sums over the Fermi surface are at 300 K, without spin–orbit coupling. The plasma frequency is Drude's, unscreened. All electrons are taken to have one mean free path λ, which isn't calculated. Correlations that make electrons heavier are left out."], "caution": "Some of these results are doubtful; see the notes after them.", "values": {"plasma_frequency_eV": 0.97, "rms_fermi_velocity_1e5_m_per_s": 2.47, "resistivity_times_mean_free_path_1e-16_ohm_m2": 136, "lowest_plasma_frequency_eV": 0.72, "highest_plasma_frequency_eV": 1.16, "resistivity_times_mean_free_path_along_best_axis_1e-16_ohm_m2": 90.9, "resistivity_times_mean_free_path_along_worst_axis_1e-16_ohm_m2": 235}, "structure": {"cell": {"a": 6.585, "b": 3.849, "c": 7.384, "beta": 91.03}, "sites": [["Hf", "1a", 0, 0, 0], ["Hf", "1b", 0.0692, 0.5, 0.6144], ["Zr", "1a", 0.5119, 0, 0.133], ["Ni", "1a", 0.9185, 0, 0.3634], ["Ni", "1b", 0.1568, 0.5, 0.2516], ["Pd", "1a", 0.392, 0, 0.7421], ["Pd", "1b", 0.6965, 0.5, 0.8701], ["As", "1a", 0.2869, 0, 0.419], ["As", "1a", 0.7874, 0, 0.6637], ["As", "1b", 0.2839, 0.5, 0.9479], ["As", "1b", 0.7914, 0.5, 0.2156]], "relaxed_in": "r²SCAN", "starting_structure": "a calculated one from the Open Quantum Materials Database"}, "ground_state": {"method": "r²SCAN", "program": "dft", "energy_above_hull_meV_per_atom": 6, "magnetic_order": "none"}, "notes_on_the_results": {"notes": ["The plasma frequency is 1.16 eV along b, 0.99 at 3° from [10−1] and 0.72 at 3° from [101], with a root mean square of 0.97. On their own k-mesh, these sums have 0.10 states per eV and atom at the Fermi level.", "The resistivity times λ is 90.9 × 10⁻¹⁶ Ω m² along b, 148 along [10−1] and 235 at 5° from [101], with a harmonic mean of 136.", "In this method it has few carriers, whose number rests on a slight overlap of the bands, so these figures are only rough."]}, "run_times": {"this_property": ["r²SCAN single point with band energies, 5 runs (11 atoms, 240 k-points): from 28 s (bands at 299 k-points) to 1.7 min (bands at 774 k-points) on 16 vCPUs, summing to 4.8 min.", "BoltzTraP2, band interpolation and Boltzmann transport, 3 runs (11 atoms, 3 bands): from 2 s (117 irreducible k-points) to 3 s (774 irreducible k-points) on 4 vCPUs (Intel Xeon), summing to 7 s.", "Together these used 78 vCPU-minutes."]}}